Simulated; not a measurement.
{"series": "ZrO2 with 2 X on cation sites and 2 V on cation sites, in a cell of 32 formula units, stress-free", "what_changes": "the element X", "about": "These values are gathered from the members' own records, and the series may have further members that aren't given here. A pair of members is compared in the methods that have both. The methods disagree on it if two put it in opposite orders, each by more than any stated margin, and it's otherwise too close to tell if one is within that margin. Signs are counted likewise. A percentage is null where the mean size is within the margin. Agreement between methods doesn't show that they're right.", "quantities": [{"quantity": "the monoclinic (P2₁/c) phase's energy over the polar phase's, in meV per formula unit", "methods_and_checks": ["DFT, from structures that the learned potential PET-MAD proposed. Each semilocal functional has its own relaxations, and any other method is a single point on those of r²SCAN+rVV10. The nearest checks against measurements follow, for r²SCAN+rVV10. The tetragonal phase's energy over the monoclinic's at 0 K, against the heats of that change in hot HfO2 and ZrO2: 28% too high on 2 values (mark 30%); the change is 98% off. This missed our marks. Whether the dopants with which one lab found a high remanent polarisation (Y, La, Sr, Ba, Nd, Sm and Er) favour polar over monoclinic HfO2, at 6.25%, more than those with a low one (Al, Ga, In, Mg, Co and Ni): 42 of 42 pairs go the right way. This met our marks. The order within either group wasn't tested. Which way HfO2's phases move with more Y, Sr, Ba, Mg or Ce, against experiment: 5 of 6 go the right way. This met our marks. The wrong one is Mg's."], "members": [{"member": "Al", "note": "No value, as the polar phase relaxed to a structure nearer to the tetragonal phase."}, {"member": "Ga", "note": "No value, as the polar phase relaxed to a structure nearer to the tetragonal phase."}, {"member": "Sc", "r²SCAN+rVV10": -27.9, "r²SCAN": -40.7, "PBEsol": -45.9, "LDA": -37.0, "HSE06": -51.5}, {"member": "Y", "r²SCAN+rVV10": -22.4, "r²SCAN": -35.6, "PBEsol": -40.2, "LDA": -29.1, "HSE06": -47.3}, {"member": "La", "note": "No value, as the polar phase relaxed to a structure nearer to the tetragonal phase."}], "agreement": {"margin": 2.0, "all methods": {"on_each_member's_sign": {"agree": 2, "disagree": 0}, "on_each_pair's_order": {"agree": 1, "disagree": 0}}, "r²SCAN against r²SCAN+rVV10": {"on_each_member's_sign": {"agree": 2, "disagree": 0}, "on_each_pair's_order": {"agree": 1, "disagree": 0}, "mean_difference": -13.0, "mean_absolute_difference_as_percent_of_the_mean_size": 51.7, "mean_absolute_difference_in_changes_between_members_as_percent_of_their_mean_size": 7.3}, "PBEsol against r²SCAN+rVV10": {"on_each_member's_sign": {"agree": 2, "disagree": 0}, "on_each_pair's_order": {"agree": 1, "disagree": 0}, "mean_difference": -17.9, "mean_absolute_difference_as_percent_of_the_mean_size": 71.2, "mean_absolute_difference_in_changes_between_members_as_percent_of_their_mean_size": 3.6}, "LDA against r²SCAN+rVV10": {"on_each_member's_sign": {"agree": 2, "disagree": 0}, "on_each_pair's_order": {"agree": 1, "disagree": 0}, "mean_difference": -7.9, "mean_absolute_difference_as_percent_of_the_mean_size": 31.4, "mean_absolute_difference_in_changes_between_members_as_percent_of_their_mean_size": 43.6}, "HSE06 against r²SCAN+rVV10": {"on_each_member's_sign": {"agree": 2, "disagree": 0}, "on_each_pair's_order": {"agree": 1, "disagree": 0}, "mean_difference": -24.2, "mean_absolute_difference_as_percent_of_the_mean_size": 96.4, "mean_absolute_difference_in_changes_between_members_as_percent_of_their_mean_size": 23.6}}}, {"quantity": "the tetragonal (P4₂/nmc) phase's energy over the polar phase's, in meV per formula unit", "methods_and_checks": ["DFT, from structures that the learned potential PET-MAD proposed. Each semilocal functional has its own relaxations, and any other method is a single point on those of r²SCAN+rVV10. The nearest checks against measurements follow, for r²SCAN+rVV10. The tetragonal phase's energy over the monoclinic's at 0 K, against the heats of that change in hot HfO2 and ZrO2: 28% too high on 2 values (mark 30%); the change is 98% off. This missed our marks. Whether the dopants with which one lab found a high remanent polarisation (Y, La, Sr, Ba, Nd, Sm and Er) favour polar over monoclinic HfO2, at 6.25%, more than those with a low one (Al, Ga, In, Mg, Co and Ni): 42 of 42 pairs go the right way. This met our marks. The order within either group wasn't tested. Which way HfO2's phases move with more Y, Sr, Ba, Mg or Ce, against experiment: 5 of 6 go the right way. This met our marks. The wrong one is Mg's."], "members": [{"member": "Al", "note": "No value, as the polar phase relaxed to a structure nearer to the tetragonal phase."}, {"member": "Ga", "note": "No value, as the polar phase relaxed to a structure nearer to the tetragonal phase."}, {"member": "Sc", "r²SCAN+rVV10": -19.8, "r²SCAN": -15.9, "PBEsol": -16.1, "LDA": -26.2, "HSE06": -18.0}, {"member": "Y", "r²SCAN+rVV10": -37.9, "r²SCAN": -32.4, "PBEsol": -32.7, "LDA": -46.6, "HSE06": -33.5}, {"member": "La", "note": "No value, as the polar phase relaxed to a structure nearer to the tetragonal phase."}], "agreement": {"margin": 2.0, "all methods": {"on_each_member's_sign": {"agree": 2, "disagree": 0}, "on_each_pair's_order": {"agree": 1, "disagree": 0}}, "r²SCAN against r²SCAN+rVV10": {"on_each_member's_sign": {"agree": 2, "disagree": 0}, "on_each_pair's_order": {"agree": 1, "disagree": 0}, "mean_difference": 4.7, "mean_absolute_difference_as_percent_of_the_mean_size": 16.3, "mean_absolute_difference_in_changes_between_members_as_percent_of_their_mean_size": 8.8}, "PBEsol against r²SCAN+rVV10": {"on_each_member's_sign": {"agree": 2, "disagree": 0}, "on_each_pair's_order": {"agree": 1, "disagree": 0}, "mean_difference": 4.45, "mean_absolute_difference_as_percent_of_the_mean_size": 15.4, "mean_absolute_difference_in_changes_between_members_as_percent_of_their_mean_size": 8.3}, "LDA against r²SCAN+rVV10": {"on_each_member's_sign": {"agree": 2, "disagree": 0}, "on_each_pair's_order": {"agree": 1, "disagree": 0}, "mean_difference": -7.55, "mean_absolute_difference_as_percent_of_the_mean_size": 26.2, "mean_absolute_difference_in_changes_between_members_as_percent_of_their_mean_size": 12.7}, "HSE06 against r²SCAN+rVV10": {"on_each_member's_sign": {"agree": 2, "disagree": 0}, "on_each_pair's_order": {"agree": 1, "disagree": 0}, "mean_difference": 3.1, "mean_absolute_difference_as_percent_of_the_mean_size": 10.7, "mean_absolute_difference_in_changes_between_members_as_percent_of_their_mean_size": 14.4}}}, {"quantity": "the polar phase's gap, in eV", "methods_and_checks": ["DFT, from structures that the learned potential PET-MAD proposed. Each semilocal functional has its own relaxations, and any other method is a single point on those of r²SCAN+rVV10. The gap counts a defect's level. The nearest checks against measurements follow. The HSE06 gap, against a film of Hf0.5Zr0.5O2: 6% too high on 1 value (mark 10%). This met our marks."], "members": [{"member": "Al", "note": "No value, as the polar phase relaxed to a structure nearer to the tetragonal phase."}, {"member": "Ga", "note": "No value, as the polar phase relaxed to a structure nearer to the tetragonal phase."}, {"member": "Sc", "r²SCAN+rVV10": 2.21, "r²SCAN": 2.29, "PBEsol": 1.9, "LDA": 1.76, "HSE06": 3.38}, {"member": "Y", "r²SCAN+rVV10": 2.22, "r²SCAN": 2.32, "PBEsol": 1.81, "LDA": 1.76, "HSE06": 3.4}, {"member": "La", "note": "No value, as the polar phase relaxed to a structure nearer to the tetragonal phase."}], "agreement": {"margin": 0.03, "all methods": {"on_each_member's_sign": {"agree": 2, "disagree": 0}, "on_each_pair's_order": {"agree": 0, "disagree": 0, "too_close_to_tell": 1}}, "r²SCAN against r²SCAN+rVV10": {"on_each_member's_sign": {"agree": 2, "disagree": 0}, "on_each_pair's_order": {"agree": 0, "disagree": 0, "too_close_to_tell": 1}, "mean_difference": 0.09, "mean_absolute_difference_as_percent_of_the_mean_size": 4.1, "mean_absolute_difference_in_changes_between_members_as_percent_of_their_mean_size": null}, "PBEsol against r²SCAN+rVV10": {"on_each_member's_sign": {"agree": 2, "disagree": 0}, "on_each_pair's_order": {"agree": 0, "disagree": 0, "too_close_to_tell": 1}, "mean_difference": -0.36, "mean_absolute_difference_as_percent_of_the_mean_size": 16.3, "mean_absolute_difference_in_changes_between_members_as_percent_of_their_mean_size": null}, "LDA against r²SCAN+rVV10": {"on_each_member's_sign": {"agree": 2, "disagree": 0}, "on_each_pair's_order": {"agree": 0, "disagree": 0, "too_close_to_tell": 1}, "mean_difference": -0.455, "mean_absolute_difference_as_percent_of_the_mean_size": 20.5, "mean_absolute_difference_in_changes_between_members_as_percent_of_their_mean_size": null}, "HSE06 against r²SCAN+rVV10": {"on_each_member's_sign": {"agree": 2, "disagree": 0}, "on_each_pair's_order": {"agree": 0, "disagree": 0, "too_close_to_tell": 1}, "mean_difference": 1.17, "mean_absolute_difference_as_percent_of_the_mean_size": 53.0, "mean_absolute_difference_in_changes_between_members_as_percent_of_their_mean_size": null}}}, {"quantity": "the barrier to uniform reversal by the tetragonal structure, in meV per formula unit", "methods_and_checks": ["DFT, from structures that the learned potential PET-MAD proposed. Each semilocal functional has its own relaxations, and any other method is a single point on those of r²SCAN+rVV10. A barrier is its top over the starting state, so it leaves out the larger climb from any lower structure on the way. Barriers have no measured values. The nearest checks against measurements follow, for r²SCAN+rVV10. The steepest slope of a uniform reversal's energy against its polarisation, on the route where it's least, against the coercive fields along c of (111) HfO2 films with Ce, Y or Zr: 7.7 times as large on 5 values (mark 50%). This missed our marks. Films switch by nuclei and moving walls."], "members": [{"member": "Al", "note": "No value, as the polar phase relaxed to a structure nearer to the tetragonal phase."}, {"member": "Ga", "note": "No value, as the polar phase relaxed to a structure nearer to the tetragonal phase."}, {"member": "Sc", "note": "Its own record lists a doubt. In r²SCAN+rVV10 the band by the tetragonal structure passes through a structure 20 meV per formula unit below both polar states. The barrier that is given counts from the start, and the climb out of that structure is larger.", "r²SCAN+rVV10": 11.4, "r²SCAN": 10.8, "PBEsol": 14.3, "LDA": 14.2, "HSE06": 10.6}, {"member": "Y", "note": "Its own record lists a doubt. In r²SCAN+rVV10 the band by the tetragonal structure passes through a structure 34 meV per formula unit below both polar states. The barrier that is given counts from the start, and the climb out of that structure is larger. The free path reaches the same state as the route by the tetragonal structure over a lower top whose rows are also in step, so that band's barrier may be only an upper bound. The rest of the free path needn't be uniform, though.", "r²SCAN": 4.5, "PBEsol": 8.4, "LDA": 8.9, "HSE06": 4.5}, {"member": "La", "note": "No value, as the polar phase relaxed to a structure nearer to the tetragonal phase."}]}, {"quantity": "the barrier to uniform reversal across the cation planes, in meV per formula unit", "methods_and_checks": ["DFT, from structures that the learned potential PET-MAD proposed. Each semilocal functional has its own relaxations, and any other method is a single point on those of r²SCAN+rVV10. A barrier is its top over the starting state, so it leaves out the larger climb from any lower structure on the way. Barriers have no measured values. The nearest checks against measurements follow, for r²SCAN+rVV10. The steepest slope of a uniform reversal's energy against its polarisation, on the route where it's least, against the coercive fields along c of (111) HfO2 films with Ce, Y or Zr: 7.7 times as large on 5 values (mark 50%). This missed our marks. Films switch by nuclei and moving walls."], "members": [{"member": "Al", "note": "No value, as the polar phase relaxed to a structure nearer to the tetragonal phase."}, {"member": "Ga", "note": "No value, as the polar phase relaxed to a structure nearer to the tetragonal phase."}, {"member": "Sc", "r²SCAN+rVV10": 107.3, "r²SCAN": 125.8, "PBEsol": 109.1, "LDA": 97.6, "HSE06": 148.5}, {"member": "Y", "r²SCAN+rVV10": 109.1, "r²SCAN": 127.6, "PBEsol": 110.8, "LDA": 102.2, "HSE06": 150.6}, {"member": "La", "note": "No value, as the polar phase relaxed to a structure nearer to the tetragonal phase."}], "agreement": {"margin": 2.0, "all methods": {"on_each_member's_sign": {"agree": 2, "disagree": 0}, "on_each_pair's_order": {"agree": 0, "disagree": 0, "too_close_to_tell": 1}}, "r²SCAN against r²SCAN+rVV10": {"on_each_member's_sign": {"agree": 2, "disagree": 0}, "on_each_pair's_order": {"agree": 0, "disagree": 0, "too_close_to_tell": 1}, "mean_difference": 18.5, "mean_absolute_difference_as_percent_of_the_mean_size": 17.1, "mean_absolute_difference_in_changes_between_members_as_percent_of_their_mean_size": null}, "PBEsol against r²SCAN+rVV10": {"on_each_member's_sign": {"agree": 2, "disagree": 0}, "on_each_pair's_order": {"agree": 0, "disagree": 0, "too_close_to_tell": 1}, "mean_difference": 1.75, "mean_absolute_difference_as_percent_of_the_mean_size": 1.6, "mean_absolute_difference_in_changes_between_members_as_percent_of_their_mean_size": null}, "LDA against r²SCAN+rVV10": {"on_each_member's_sign": {"agree": 2, "disagree": 0}, "on_each_pair's_order": {"agree": 0, "disagree": 0, "too_close_to_tell": 1}, "mean_difference": -8.3, "mean_absolute_difference_as_percent_of_the_mean_size": 7.7, "mean_absolute_difference_in_changes_between_members_as_percent_of_their_mean_size": null}, "HSE06 against r²SCAN+rVV10": {"on_each_member's_sign": {"agree": 2, "disagree": 0}, "on_each_pair's_order": {"agree": 0, "disagree": 0, "too_close_to_tell": 1}, "mean_difference": 41.4, "mean_absolute_difference_as_percent_of_the_mean_size": 38.2, "mean_absolute_difference_in_changes_between_members_as_percent_of_their_mean_size": null}}}, {"quantity": "the barrier on the lowest free path found, in meV per formula unit", "methods_and_checks": ["DFT, from structures that the learned potential PET-MAD proposed. Each semilocal functional has its own relaxations, and any other method is a single point on those of r²SCAN+rVV10. A barrier is its top over the starting state, so it leaves out the larger climb from any lower structure on the way. On a free path the rows of atoms needn't reverse in step, so its barrier depends on the cell's size. The main method is r²SCAN+rVV10. The other methods have only the saddle that is highest in the main one. Barriers have no measured values. The nearest checks against measurements follow, for r²SCAN+rVV10. The steepest slope of a uniform reversal's energy against its polarisation, on the route where it's least, against the coercive fields along c of (111) HfO2 films with Ce, Y or Zr: 7.7 times as large on 5 values (mark 50%). This missed our marks. Films switch by nuclei and moving walls."], "members": [{"member": "Al", "note": "No value, as the polar phase relaxed to a structure nearer to the tetragonal phase."}, {"member": "Ga", "note": "No value, as the polar phase relaxed to a structure nearer to the tetragonal phase."}, {"member": "Sc", "r²SCAN+rVV10": 6.6, "r²SCAN": 6.2, "PBEsol": 8.4, "LDA": 8.2, "HSE06": 4.8}, {"member": "Y", "note": "Its rows are in step at its top. Its own record lists a doubt. In PET-MAD the free path passes through a structure 25 meV per formula unit below both polar states. The barrier that is given counts from the start, and the climb out of that structure is larger.", "r²SCAN+rVV10": 1.2, "r²SCAN": 0.9, "PBEsol": 3.8, "LDA": 3.6, "HSE06": 0.2}, {"member": "La", "note": "No value, as the polar phase relaxed to a structure nearer to the tetragonal phase."}], "agreement": {"margin": 2.0, "all methods": {"on_each_member's_sign": {"agree": 1, "disagree": 0, "too_close_to_tell": 1}, "on_each_pair's_order": {"agree": 1, "disagree": 0}}, "r²SCAN against r²SCAN+rVV10": {"on_each_member's_sign": {"agree": 1, "disagree": 0, "too_close_to_tell": 1}, "on_each_pair's_order": {"agree": 1, "disagree": 0}, "mean_difference": -0.35, "mean_absolute_difference_as_percent_of_the_mean_size": 9.0, "mean_absolute_difference_in_changes_between_members_as_percent_of_their_mean_size": 1.9}, "PBEsol against r²SCAN+rVV10": {"on_each_member's_sign": {"agree": 1, "disagree": 0, "too_close_to_tell": 1}, "on_each_pair's_order": {"agree": 1, "disagree": 0}, "mean_difference": 2.2, "mean_absolute_difference_as_percent_of_the_mean_size": 56.4, "mean_absolute_difference_in_changes_between_members_as_percent_of_their_mean_size": 14.8}, "LDA against r²SCAN+rVV10": {"on_each_member's_sign": {"agree": 1, "disagree": 0, "too_close_to_tell": 1}, "on_each_pair's_order": {"agree": 1, "disagree": 0}, "mean_difference": 2.0, "mean_absolute_difference_as_percent_of_the_mean_size": 51.3, "mean_absolute_difference_in_changes_between_members_as_percent_of_their_mean_size": 14.8}, "HSE06 against r²SCAN+rVV10": {"on_each_member's_sign": {"agree": 1, "disagree": 0, "too_close_to_tell": 1}, "on_each_pair's_order": {"agree": 1, "disagree": 0}, "mean_difference": -1.4, "mean_absolute_difference_as_percent_of_the_mean_size": 35.9, "mean_absolute_difference_in_changes_between_members_as_percent_of_their_mean_size": 14.8}}}, {"quantity": "the polarisation that reverses by the tetragonal structure, in μC/cm²", "methods_and_checks": ["DFT, from structures that the learned potential PET-MAD proposed. Each semilocal functional has its own relaxations, and any other method is a single point on those of r²SCAN+rVV10. The nearest checks against measurements follow, for r²SCAN+rVV10. The polarisation by the tetragonal route, against spontaneous ones inferred from Y-doped HfO2 films: 12% off on 3 values (mark 20%). This met our marks. That polarisation, against √3 times the remanent one of (111) HfO2 films with Ce, Y or Zr: 2.1 times as large on 5 values (mark 20%); the changes are 46% off; 2 of 2 go the right way. This missed our marks. A remanent value counts only the part of a film that is polar and switches."], "members": [{"member": "Al", "note": "No value, as the polar phase relaxed to a structure nearer to the tetragonal phase."}, {"member": "Ga", "note": "No value, as the polar phase relaxed to a structure nearer to the tetragonal phase."}, {"member": "Sc", "r²SCAN+rVV10": 41.9, "r²SCAN": 38.4, "PBEsol": 44.5, "LDA": 48.9}, {"member": "Y", "r²SCAN+rVV10": 40.1, "r²SCAN": 36.8, "PBEsol": 43.9, "LDA": 46.5}, {"member": "La", "note": "No value, as the polar phase relaxed to a structure nearer to the tetragonal phase."}], "agreement": {"margin": 0.3, "all methods": {"on_each_member's_sign": {"agree": 2, "disagree": 0}, "on_each_pair's_order": {"agree": 1, "disagree": 0}}, "r²SCAN against r²SCAN+rVV10": {"on_each_member's_sign": {"agree": 2, "disagree": 0}, "on_each_pair's_order": {"agree": 1, "disagree": 0}, "mean_difference": -3.4, "mean_absolute_difference_as_percent_of_the_mean_size": 8.3, "mean_absolute_difference_in_changes_between_members_as_percent_of_their_mean_size": 11.1}, "PBEsol against r²SCAN+rVV10": {"on_each_member's_sign": {"agree": 2, "disagree": 0}, "on_each_pair's_order": {"agree": 1, "disagree": 0}, "mean_difference": 3.2, "mean_absolute_difference_as_percent_of_the_mean_size": 7.8, "mean_absolute_difference_in_changes_between_members_as_percent_of_their_mean_size": 66.7}, "LDA against r²SCAN+rVV10": {"on_each_member's_sign": {"agree": 2, "disagree": 0}, "on_each_pair's_order": {"agree": 1, "disagree": 0}, "mean_difference": 6.7, "mean_absolute_difference_as_percent_of_the_mean_size": 16.3, "mean_absolute_difference_in_changes_between_members_as_percent_of_their_mean_size": 33.3}}}, {"quantity": "the polarisation that reverses across the cation planes, in μC/cm²", "methods_and_checks": ["DFT, from structures that the learned potential PET-MAD proposed. Each semilocal functional has its own relaxations, and any other method is a single point on those of r²SCAN+rVV10. The nearest checks against measurements follow, for r²SCAN+rVV10. The polarisation by the tetragonal route, against spontaneous ones inferred from Y-doped HfO2 films: 12% off on 3 values (mark 20%). This met our marks. That polarisation, against √3 times the remanent one of (111) HfO2 films with Ce, Y or Zr: 2.1 times as large on 5 values (mark 20%); the changes are 46% off; 2 of 2 go the right way. This missed our marks. A remanent value counts only the part of a film that is polar and switches."], "members": [{"member": "Al", "note": "No value, as the polar phase relaxed to a structure nearer to the tetragonal phase."}, {"member": "Ga", "note": "No value, as the polar phase relaxed to a structure nearer to the tetragonal phase."}, {"member": "Sc", "r²SCAN+rVV10": 79.3, "r²SCAN": 82.0, "PBEsol": 78.5, "LDA": 76.5}, {"member": "Y", "r²SCAN+rVV10": 79.7, "r²SCAN": 82.5, "PBEsol": 76.4, "LDA": 72.8}, {"member": "La", "note": "No value, as the polar phase relaxed to a structure nearer to the tetragonal phase."}], "agreement": {"margin": 0.3, "all methods": {"on_each_member's_sign": {"agree": 2, "disagree": 0}, "on_each_pair's_order": {"agree": 0, "disagree": 1}}, "r²SCAN against r²SCAN+rVV10": {"on_each_member's_sign": {"agree": 2, "disagree": 0}, "on_each_pair's_order": {"agree": 1, "disagree": 0}, "mean_difference": 2.75, "mean_absolute_difference_as_percent_of_the_mean_size": 3.5, "mean_absolute_difference_in_changes_between_members_as_percent_of_their_mean_size": 25.0}, "PBEsol against r²SCAN+rVV10": {"on_each_member's_sign": {"agree": 2, "disagree": 0}, "on_each_pair's_order": {"agree": 0, "disagree": 1}, "mean_difference": -2.05, "mean_absolute_difference_as_percent_of_the_mean_size": 2.6, "mean_absolute_difference_in_changes_between_members_as_percent_of_their_mean_size": 625.0}, "LDA against r²SCAN+rVV10": {"on_each_member's_sign": {"agree": 2, "disagree": 0}, "on_each_pair's_order": {"agree": 0, "disagree": 1}, "mean_difference": -4.85, "mean_absolute_difference_as_percent_of_the_mean_size": 6.1, "mean_absolute_difference_in_changes_between_members_as_percent_of_their_mean_size": 1025.0}}}]}